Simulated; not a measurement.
{"formula": "CdS", "space_group": "F-43m", "property": "a first look at the mean thermal expansion and, from orthorhombic up, each axis's", "method": {"name": "quasi-harmonic phonons in a learned potential, starting from the crystal as relaxed in r²SCAN", "program": "the learned potential PET-OMAD", "settings": {"potential": "PET-OMAD"}, "run_in": "PET-OMAD", "by_quantity": ["bulk modulus: PET-OMAD, Reuss's bound at 300 K, on a structure that the potential relaxed and DFT didn't", "Grüneisen parameter, linear thermal expansion: PET-OMAD, quasi-harmonic to first order, on a structure that the potential relaxed and DFT didn't, at 300 K", "heat capacity: PET-OMAD, quasi-harmonic to first order, at constant pressure, on a structure that the potential relaxed and DFT didn't, at 300 K", "mean linear thermal expansion: PET-OMAD, quasi-harmonic to first order, on a structure that the potential relaxed and DFT didn't"], "in_general": "The potential, not DFT, relaxes the crystal, whose phonons are calculated with it pulled and pushed. Grüneisen's relation gives the expansion, at the volume of 0 K. A potential's phonons can change erratically with strain. Which axis expands most is often wrong. The potential gives the forces and stresses. Our own scripts relax the crystal and take its compliance and force constants by finite differences, phonopy interpolates those, and the scripts sum over the modes.", "caveats": ["This first-order formula was chosen here over the full quasi-harmonic one because it matched measured expansions better, and this crystal may have been among those compared."]}, "values": {"mean_linear_thermal_expansion_at_300_K_by_a_learned_potential_in_10⁻⁶/K": 3.6, "mean_linear_thermal_expansion_from_300_to_1000_K_by_a_learned_potential_in_10⁻⁶/K": 4.3, "mean_Grüneisen_parameter_at_300_K_by_a_learned_potential": 0.42, "thermal_pressure_coefficient_at_300_K_by_a_learned_potential_in_MPa/K": 0.65, "Reuss_bulk_modulus_at_300_K_by_a_learned_potential_in_GPa": "59.3 (and 60.4 at 0 K without vibrations)", "heat_capacity_at_constant_pressure_at_300_K_by_a_learned_potential_in_J/(K·mol_of_atoms)": 23.2, "thermal_expansion_along_a_at_300_K_by_a_learned_potential_in_10⁻⁶/K": 3.6, "thermal_expansion_along_b_at_300_K_by_a_learned_potential_in_10⁻⁶/K": 3.6, "thermal_expansion_along_c_at_300_K_by_a_learned_potential_in_10⁻⁶/K": 3.6}, "structure": {"cell": {"a": 5.878}, "sites": [["Cd", "4a", 0, 0, 0], ["S", "4c", 0.25, 0.25, 0.25]], "relaxed_in": "r²SCAN", "starting_structure": "a measured one from the Crystallography Open Database"}, "notes_on_the_results": {"notes": ["Thermal expansion, quasi-harmonic to first order, in the learned potential PET-OMAD, which learned PBEsol. The potential itself relaxed the crystal, to 24.74 Å³ per atom, and every value here is for that structure, which DFT didn't relax. The phonons are on a dense mesh, with the crystal pulled and pushed a little. It leaves out electrons, spins, defects, melting and other changes of phase, and any anharmonicity beyond the modes' shift with strain.", "At 300 K the mean linear coefficient is 3.6 × 10⁻⁶/K. The mean coefficient is −0.8 at 100 K, 2.6 at 200 K, 4.1 at 400 K, 4.3 at 500 K, 4.5 at 700 K, 4.6 at 1000 K and 4.6 at 1300 K, and averages 4.3 from 300 to 1000 K. The modes and the stiffness are kept as at 0 K, so a real crystal's coefficient usually rises further when hot.", "At 300 K the coefficient is the mean Grüneisen parameter, 0.42, times the heat capacity, 1.55 J/(K cm³), over three times the bulk modulus, 59.4 GPa by Reuss's bound, all at the volume that zero-point motion gives at 0 K. The first two multiply to the thermal pressure coefficient, by which the pressure rises at fixed volume: 0.65 MPa/K.", "The lower half of the modes, at 76 cm⁻¹ on average and with 89% of their kinetic energy on Cd, have a Grüneisen parameter of −0.71, and add −3.3 × 10⁻⁶/K to the mean coefficient. For the upper half (268 cm⁻¹, 89% on S) those are 1.70 and 6.9.", "Modes with a negative Grüneisen parameter, which stiffen as the crystal swells, take 5.0 × 10⁻⁶/K from the mean coefficient, which is 58% of what the rest adds. They lie at 51 cm⁻¹ on average, with 85% of their kinetic energy on Cd.", "Zero-point motion changes the static crystal's volume by +0.44%, and warming to 300 K by a further +0.07%. That takes the bulk modulus from the static crystal's 60.4 GPa to 59.3. The heat capacity at 300 K is 23.2 J/(K·mol of atoms) at constant volume, and 23.2 at constant pressure."]}, "run_times": {"this_calculation": ["The learned potential PET-OMAD, relaxation (2 atoms): 8 s on 4 vCPUs (AMD EPYC).", "The learned potential PET-OMAD, relaxation, and quasi-harmonic phonons in supercells (2-atom unit cell): 25 s on 4 vCPUs (AMD EPYC).", "Together these used 2.2 vCPU-minutes."]}}